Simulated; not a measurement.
{"formula": "Ag2HgSnTe2Se2", "space_group": "C2", "property": "refractive index and optical absorption", "method": {"name": "r²SCAN+rVV10 by independent particles, moved to HSE06's gap, without excitons, local fields, phonons or spin–orbit coupling", "program": "dft"}, "notes": ["The remaining notes are on the crystal's structure and ground state.", "r²SCAN+rVV10 puts Cu's and Ag's filled d levels too high, so such a compound's gap is typically 0.6 to 1.1 eV too narrow, and can close.", "With spin–orbit coupling a gap in r²SCAN+rVV10 is usually too narrow, so it needn't be nearer the real one than the gap without."], "caution": "Some of these results are doubtful; see the notes after them.", "structure": {"cell": {"a": 13.925, "b": 6.21, "c": 6.183, "beta": 115.49}, "sites": [["Ag", "4c", 0.2481, 0, 0.2864], ["Hg", "2a", 0, 0.5553, 0], ["Sn", "2b", 0, 0.0563, 0.5], ["Te", "4c", 0.1365, 0.7861, 0.8611], ["Se", "4c", 0.1193, 0.272, 0.3586]], "relaxed_in": "r²SCAN+rVV10", "starting_structure": "a calculated one from the Open Quantum Materials Database"}, "values": {"refractive_index_at_589_nm": null, "onset_of_direct_absorption_at_1_per_μm_eV": null}, "ground_state": {"method": "r²SCAN+rVV10", "program": "dft", "energy_above_hull_meV_per_atom": 39, "magnetic_order": "none"}, "notes_on_the_results": {"notes": ["The unshifted direct gap is under 0.15 eV. The dipoles grow as one over that gap, and a shift doesn't shrink them, so the absorption near the edge can be far too high. So none of the figures in these notes is given as a value.", "Optical spectrum by independent particles, in the DFT code with r²SCAN+rVV10, without excitons, local fields, phonons or spin–orbit coupling. Every transition is moved up by 0.34 eV, which makes the least direct gap 0.45 eV, as in HSE06. That is also its band gap.", "The transition across r²SCAN+rVV10's least direct gap, at Γ, is weak: its Kane energy 2|p|²/m is 0.83 eV, as a mean over polarisations. The first one at that point whose mean Kane energy is 1 eV or more lies 0.17 eV higher.", "Averaged over polarisations, absorption reaches 1 per μm (10⁴ cm⁻¹) at 0.49 eV, which is 0.03 eV above the band gap of 0.45 eV, and 10 per μm at 1.46 eV. At 589 nm (2.10 eV) it is 24 per μm.", "Some polarisation reaches 1 per μm at 0.45 eV, and at 0.58 eV all of them do, a spread of 0.13 eV.", "Up to 7 eV, the mean ε₂ has peaks of 7.1 at 1.9 eV, 9.5 at 3.9 eV and 8.3 at 5.5 eV.", "With the ions held, the mean permittivity is 11.87 in the static limit, for a long-wave index of 3.45 and a birefringence of 0.128. At 589 nm the mean refractive index is 3.07 (3.00 at 21° from a, 2.92 along b and 3.30 at 46° from c), with a birefringence of 0.381. That photon's energy lies above the direct gap, so the index there is the real part of a complex one, and can change fast with the wavelength. The mean index doesn't rise from 656 nm to 486, where it is 3.22 and 2.86, so it has no Abbe number.", "Sunlight (AM1.5G) offers 66.8 mA/cm² above the band gap of 0.45 eV, of which a film 500 nm thick on a mirror, with no reflection at its front, absorbs 65.7. With only the radiative loss of a perfect absorber with that gap, the film's efficiency would be 12.1%.", "The shift exceeds the gap that it corrects, so the strength of the absorption near the edge is uncertain. If p, d or f levels of Hg and Te form a band edge, spin–orbit coupling mixes them, which can brighten a weak or forbidden transition, though not one that parity forbids, and can shrink the spread between polarisations."], "on_the_method": {"known_error": "Our tests don't cover a spectrum that fails its checks."}}, "run_times": {"this_property": ["HSE06 single point with band energies, 2 runs (8 atoms, 60 k-points): 1.8 min (bands at 1 k-point) and 6.2 min (bands at 5 k-points) on 16 vCPUs (Intel Xeon).", "HSE06 single point (8 atoms, 60 k-points): 76 s on 16 vCPUs (Intel Xeon).", "r²SCAN+rVV10 single point with independent-particle optics, 2 runs (8 atoms, 128 k-points): 46 s (1 k-point for the optics, 11 empty bands) and 16 min (43 empty bands) on 4 vCPUs (AMD EPYC).", "Together these used 3.6 vCPU-hours."]}}